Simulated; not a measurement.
{"material": "amorphous Ga₀.₈Y₀.₂O₁.₅ on GaN", "family": "amorphous insulators on GaN and silicon carbide", "design": {"channel": "GaN", "host": "Ga", "guest": "Y", "share": 0.2, "nitrogen": 0}, "what": "one periodic stack of amorphous Ga₀.₈Y₀.₂O₁.₅ and GaN(0001), with two interfaces", "formula": "Ga160Y10H18N120O84", "method": "Quenched from the melt with the learned potential PET-MAD, and partly relaxed in r²SCAN with the channel's inner planes held. The barriers use this stack's line-up, HSE06 edges for the channel, and dielectric-dependent PBE0 edges for the vibrating glass. The channel is two mirrored halves, whose backs are capped with hydrogen and face each other across a gap.", "check_against_measurements": {"summary": "Barriers for holes were compared with 18 photoemission values from three groups, mostly of simple oxides on GaN. A change of insulator within one group's values was 0.63 eV off, against 1.03 eV for predicting no change, but among the metal oxides alone it was hardly better than predicting no change. Barriers for electrons failed the same check (1.6 eV off, no better than no change), and oxynitrides, the interface's own dipole and the other properties are unchecked.", "properties": {"barrier for holes": {"bar": "missed, with an error in a change of 0.63 eV, where 0.5 was allowed and predicting no change gives 1.03", "least_change_taken_as_resolved": "0.65 eV"}}, "failed": {"barrier for electrons": "an error in a change of 1.63 eV, against a bar of 0.50 and 1.60 for predicting no change"}}, "known_limit": "Against 12 measured cases on GaN and SiC, ten of this method's conduction edges were within about 0.8 eV, as often high as low. MgO's was about 3 eV too low, and that of an oxide of Al and Ti 1.5 eV too high. So a change in the barrier for electrons between insulators was no better than predicting none.", "caveats": ["By our own rule, a cell is partly crystallised if its cations' strongest Bragg peak is over half a perfect crystal's. Glassy ones have 0.15 to 0.4 of it, and some lie between.", "The hybrid's gaps of these glasses can miss those of real films by about 2 eV either way. Silica's is 9.9 eV against a measured 8.9 (Afanas'ev and Stesmans, 2000), and MgO's barriers on GaN are 2.3 eV for holes and 0.1 for electrons, against a measured 1.2 and 2.8 (Supardan and colleagues, 2019)."], "against_photoemission": "This very pair wasn't compared. In the check's Ga₂O₃ on GaN, the insulator's conduction edge over the channel's valence edge is 0.38 eV below one group's measured value, and the barrier for holes is within 0.1 eV of one group's measured value. This design may miss by another amount.", "quench_ps": 13.8, "partly_crystallised": false, "strongest_bragg_peak_of_the_cations": 0.269, "barriers_ev": {"electrons": 1.21, "holes": 0.543}, "r2scan_gap_at_one_k_point_ev": 1.925, "largest_force_left_ev_angstrom": 0.088, "structure_from_learned_potential": {"lattice_angstrom": [[9.567, 5.524, 0.0], [-9.567, 5.524, 0.0], [0.0, 0.0, 47.226]], "sites_fractional": [["Ga", 0.0028, 0.5031, 0.5923], ["Ga", 0.169, 0.838, 0.5935], ["Ga", 0.0001, 0.9997, 0.5967], ["Ga", 0.1626, 0.3343, 0.5953], ["Ga", 0.3317, 0.6682, 0.5935], ["Ga", 0.3335, 0.1714, 0.5925], ["Ga", 0.4995, 0.5024, 0.5935], ["Ga", 0.6668, 0.831, 0.5925], ["Ga", 0.5015, 0.003, 0.5914], ["Ga", 0.6653, 0.3336, 0.5952], ["Ga", 0.8302, 0.6652, 0.5939], ["Ga", 0.8315, 0.169, 0.5952], ["N", 0.1675, 0.6716, 0.5799], ["N", 0.3333, 0.0034, 0.58], ["N", 0.1642, 0.1675, 0.5812], ["N", 0.3304, 0.5006, 0.5811], ["N", 0.5001, 0.8343, 0.5799], ["N", 0.501, 0.3358, 0.5801], ["N", 0.6667, 0.6661, 0.5793], ["N", 0.8345, 0.0022, 0.582], ["N", 0.6671, 0.1698, 0.5802], ["N", 0.8327, 0.4995, 0.581], ["N", 0.9995, 0.8333, 0.5813], ["N", 0.9975, 0.3337, 0.5802], ["Ga", 0.167, 0.6675, 0.5387], ["Ga", 0.333, 0.0004, 0.5386], ["Ga", 0.1657, 0.1667, 0.5397], ["Ga", 0.3326, 0.4996, 0.5395], ["Ga", 0.4999, 0.833, 0.5387], ["Ga", 0.5007, 0.3338, 0.539], ["Ga", 0.6666, 0.6663, 0.5386], ["Ga", 0.8342, 0.0009, 0.5399], ["Ga", 0.6677, 0.168, 0.5391], ["Ga", 0.8329, 0.4997, 0.5394], ["Ga", 0.9997, 0.8336, 0.5396], ["Ga", 0.9997, 0.3329, 0.5392], ["N", 0.0, 0.5, 0.5256], ["N", 0.1667, 0.8333, 0.5256], ["N", 0.0, 0.0, 0.5256], ["N", 0.1667, 0.3333, 0.5256], ["N", 0.3333, 0.6667, 0.5256], ["N", 0.3333, 0.1667, 0.5256], ["N", 0.5, 0.5, 0.5256], ["N", 0.6667, 0.8333, 0.5256], ["N", 0.5, 0.0, 0.5256], ["N", 0.6667, 0.3333, 0.5256], ["N", 0.8333, 0.6667, 0.5256], ["N", 0.8333, 0.1667, 0.5256], ["Ga", 0.0, 0.5, 0.4841], ["Ga", 0.1667, 0.8333, 0.4841], ["Ga", 0.0, 0.0, 0.4841], ["Ga", 0.1667, 0.3333, 0.4841], ["Ga", 0.3333, 0.6667, 0.4841], ["Ga", 0.3333, 0.1667, 0.4841], ["Ga", 0.5, 0.5, 0.4841], ["Ga", 0.6667, 0.8333, 0.4841], ["Ga", 0.5, 0.0, 0.4841], ["Ga", 0.6667, 0.3333, 0.4841], ["Ga", 0.8333, 0.6667, 0.4841], ["Ga", 0.8333, 0.1667, 0.4841], ["N", 0.1667, 0.6667, 0.4706], ["N", 0.3333, 1.0, 0.4706], ["N", 0.1667, 0.1667, 0.4706], ["N", 0.3333, 0.5, 0.4706], ["N", 0.5, 0.8333, 0.4706], ["N", 0.5, 0.3333, 0.4706], ["N", 0.6667, 0.6667, 0.4706], ["N", 0.8333, 1.0, 0.4706], ["N", 0.6667, 0.1667, 0.4706], ["N", 0.8333, 0.5, 0.4706], ["N", 0.0, 0.8333, 0.4706], ["N", 1.0, 0.3333, 0.4706], ["Ga", 0.1667, 0.6667, 0.4291], ["Ga", 0.3333, 1.0, 0.4291], ["Ga", 0.1667, 0.1667, 0.4291], ["Ga", 0.3333, 0.5, 0.4291], ["Ga", 0.5, 0.8333, 0.4291], ["Ga", 0.5, 0.3333, 0.4291], ["Ga", 0.6667, 0.6667, 0.4291], ["Ga", 0.8333, 1.0, 0.4291], ["Ga", 0.6667, 0.1667, 0.4291], ["Ga", 0.8333, 0.5, 0.4291], ["Ga", 0.0, 0.8333, 0.4291], ["Ga", 1.0, 0.3333, 0.4291], ["N", 0.0, 0.5, 0.4156], ["N", 0.1667, 0.8333, 0.4156], ["N", 0.0, 0.0, 0.4156], ["N", 0.1667, 0.3333, 0.4156], ["N", 0.3333, 0.6667, 0.4156], ["N", 0.3333, 0.1667, 0.4156], ["N", 0.5, 0.5, 0.4156], ["N", 0.6667, 0.8333, 0.4156], ["N", 0.5, 0.0, 0.4156], ["N", 0.6667, 0.3333, 0.4156], ["N", 0.8333, 0.6667, 0.4156], ["N", 0.8333, 0.1667, 0.4156], ["Ga", 0.0, 0.5, 0.3741], ["Ga", 0.1667, 0.8333, 0.3741], ["Ga", 0.0, 0.0, 0.3741], ["Ga", 0.1667, 0.3333, 0.3741], ["Ga", 0.3333, 0.6667, 0.3741], ["Ga", 0.3333, 0.1667, 0.3741], ["Ga", 0.5, 0.5, 0.3741], ["Ga", 0.6667, 0.8333, 0.3741], ["Ga", 0.5, 0.0, 0.3741], ["Ga", 0.6667, 0.3333, 0.3741], ["Ga", 0.8333, 0.6667, 0.3741], ["Ga", 0.8333, 0.1667, 0.3741], ["N", 0.1667, 0.6667, 0.3606], ["N", 0.3333, 1.0, 0.3606], ["N", 0.1667, 0.1667, 0.3606], ["N", 0.3333, 0.5, 0.3606], ["N", 0.5, 0.8333, 0.3606], ["N", 0.5, 0.3333, 0.3606], ["N", 0.6667, 0.6667, 0.3606], ["N", 0.8333, 1.0, 0.3606], ["N", 0.6667, 0.1667, 0.3606], ["N", 0.8333, 0.5, 0.3606], ["N", 0.0, 0.8333, 0.3606], ["N", 1.0, 0.3333, 0.3606], ["H", 0.3333, 1.0, 0.339], ["H", 0.1667, 0.1667, 0.339], ["H", 0.3333, 0.5, 0.339], ["H", 0.5, 0.8333, 0.339], ["H", 0.6667, 0.6667, 0.339], ["H", 0.6667, 0.1667, 0.339], ["H", 0.8333, 0.5, 0.339], ["H", 0.0, 0.8333, 0.339], ["H", 1.0, 0.3333, 0.339], ["Ga", 0.9924, 0.4979, 0.9997], ["Ga", 0.1644, 0.8342, 0.0013], ["Ga", 0.0034, 0.0044, 0.0003], ["Ga", 0.1615, 0.3321, 0.0017], ["Ga", 0.3293, 0.6669, 0.0018], ["Ga", 0.334, 0.1724, 0.9992], ["Ga", 0.4982, 0.5015, 0.0023], ["Ga", 0.6667, 0.8359, 0.0027], ["Ga", 0.4958, 0.9985, 0.9993], ["Ga", 0.6643, 0.3383, 0.9983], ["Ga", 0.8314, 0.6655, 0.9998], ["Ga", 0.8306, 0.1682, 0.0011], ["N", 0.1612, 0.6652, 0.0135], ["N", 0.3322, 0.0032, 0.0126], ["N", 0.1678, 0.1687, 0.0143], ["N", 0.329, 0.4999, 0.0141], ["N", 0.4973, 0.8346, 0.0146], ["N", 0.4985, 0.335, 0.014], ["N", 0.6674, 0.6685, 0.014], ["N", 0.8356, 0.0029, 0.0137], ["N", 0.6613, 0.168, 0.0123], ["N", 0.8291, 0.5006, 0.0139], ["N", 0.9972, 0.8336, 0.0134], ["N", 0.996, 0.3339, 0.0145], ["Ga", 0.1654, 0.6659, 0.0551], ["Ga", 0.3338, 0.001, 0.0546], ["Ga", 0.1673, 0.1668, 0.0552], ["Ga", 0.3326, 0.4998, 0.0555], ["Ga", 0.4995, 0.834, 0.0555], ["Ga", 0.5001, 0.333, 0.055], ["Ga", 0.6675, 0.6668, 0.0554], ["Ga", 0.8345, 0.0008, 0.0552], ["Ga", 0.6656, 0.1673, 0.0544], ["Ga", 0.8326, 0.4998, 0.0548], ["Ga", 0.9992, 0.8331, 0.055], ["Ga", 0.9995, 0.3337, 0.0554], ["N", 0.0, 0.5, 0.0685], ["N", 0.1667, 0.8333, 0.0685], ["N", 0.0, 0.0, 0.0685], ["N", 0.1667, 0.3333, 0.0685], ["N", 0.3333, 0.6667, 0.0685], ["N", 0.3333, 0.1667, 0.0685], ["N", 0.5, 0.5, 0.0685], ["N", 0.6667, 0.8333, 0.0685], ["N", 0.5, 0.0, 0.0685], ["N", 0.6667, 0.3333, 0.0685], ["N", 0.8333, 0.6667, 0.0685], ["N", 0.8333, 0.1667, 0.0685], ["Ga", 0.0, 0.5, 0.11], ["Ga", 0.1667, 0.8333, 0.11], ["Ga", 0.0, 0.0, 0.11], ["Ga", 0.1667, 0.3333, 0.11], ["Ga", 0.3333, 0.6667, 0.11], ["Ga", 0.3333, 0.1667, 0.11], ["Ga", 0.5, 0.5, 0.11], ["Ga", 0.6667, 0.8333, 0.11], ["Ga", 0.5, 0.0, 0.11], ["Ga", 0.6667, 0.3333, 0.11], ["Ga", 0.8333, 0.6667, 0.11], ["Ga", 0.8333, 0.1667, 0.11], ["N", 0.1667, 0.6667, 0.1235], ["N", 0.3333, 1.0, 0.1235], ["N", 0.1667, 0.1667, 0.1235], ["N", 0.3333, 0.5, 0.1235], ["N", 0.5, 0.8333, 0.1235], ["N", 0.5, 0.3333, 0.1235], ["N", 0.6667, 0.6667, 0.1235], ["N", 0.8333, 1.0, 0.1235], ["N", 0.6667, 0.1667, 0.1235], ["N", 0.8333, 0.5, 0.1235], ["N", 0.0, 0.8333, 0.1235], ["N", 1.0, 0.3333, 0.1235], ["Ga", 0.1667, 0.6667, 0.165], ["Ga", 0.3333, 1.0, 0.165], ["Ga", 0.1667, 0.1667, 0.165], ["Ga", 0.3333, 0.5, 0.165], ["Ga", 0.5, 0.8333, 0.165], ["Ga", 0.5, 0.3333, 0.165], ["Ga", 0.6667, 0.6667, 0.165], ["Ga", 0.8333, 1.0, 0.165], ["Ga", 0.6667, 0.1667, 0.165], ["Ga", 0.8333, 0.5, 0.165], ["Ga", 0.0, 0.8333, 0.165], ["Ga", 1.0, 0.3333, 0.165], ["N", 0.0, 0.5, 0.1785], ["N", 0.1667, 0.8333, 0.1785], ["N", 0.0, 0.0, 0.1785], ["N", 0.1667, 0.3333, 0.1785], ["N", 0.3333, 0.6667, 0.1785], ["N", 0.3333, 0.1667, 0.1785], ["N", 0.5, 0.5, 0.1785], ["N", 0.6667, 0.8333, 0.1785], ["N", 0.5, 0.0, 0.1785], ["N", 0.6667, 0.3333, 0.1785], ["N", 0.8333, 0.6667, 0.1785], ["N", 0.8333, 0.1667, 0.1785], ["Ga", 0.0, 0.5, 0.22], ["Ga", 0.1667, 0.8333, 0.22], ["Ga", 0.0, 0.0, 0.22], ["Ga", 0.1667, 0.3333, 0.22], ["Ga", 0.3333, 0.6667, 0.22], ["Ga", 0.3333, 0.1667, 0.22], ["Ga", 0.5, 0.5, 0.22], ["Ga", 0.6667, 0.8333, 0.22], ["Ga", 0.5, 0.0, 0.22], ["Ga", 0.6667, 0.3333, 0.22], ["Ga", 0.8333, 0.6667, 0.22], ["Ga", 0.8333, 0.1667, 0.22], ["N", 0.1667, 0.6667, 0.2335], ["N", 0.3333, 1.0, 0.2335], ["N", 0.1667, 0.1667, 0.2335], ["N", 0.3333, 0.5, 0.2335], ["N", 0.5, 0.8333, 0.2335], ["N", 0.5, 0.3333, 0.2335], ["N", 0.6667, 0.6667, 0.2335], ["N", 0.8333, 1.0, 0.2335], ["N", 0.6667, 0.1667, 0.2335], ["N", 0.8333, 0.5, 0.2335], ["N", 0.0, 0.8333, 0.2335], ["N", 1.0, 0.3333, 0.2335], ["H", 0.3333, 1.0, 0.2551], ["H", 0.1667, 0.1667, 0.2551], ["H", 0.3333, 0.5, 0.2551], ["H", 0.5, 0.8333, 0.2551], ["H", 0.6667, 0.6667, 0.2551], ["H", 0.6667, 0.1667, 0.2551], ["H", 0.8333, 0.5, 0.2551], ["H", 0.0, 0.8333, 0.2551], ["H", 1.0, 0.3333, 0.2551], ["O", 0.0808, 0.1453, 0.9083], ["Ga", 0.9804, 0.345, 0.6504], ["O", 0.405, 0.6873, 0.7617], ["O", 0.536, 0.6394, 0.6855], ["O", 0.8465, 0.4632, 0.7436], ["O", 0.5075, 0.7118, 0.9122], ["Ga", 0.9777, 0.8387, 0.6599], ["Ga", 0.1786, 0.1892, 0.9423], ["Ga", 0.9694, 0.4231, 0.7693], ["O", 0.9532, 0.4604, 0.962], ["Ga", 0.3858, 0.1731, 0.7067], ["Ga", 0.6522, 0.8621, 0.8848], ["Y", 0.8341, 0.6559, 0.7709], ["O", 0.6577, 0.3395, 0.6348], ["O", 0.819, 0.16, 0.9615], ["Ga", 0.1622, 0.6813, 0.6518], ["Ga", 0.0102, 0.8383, 0.9465], ["Ga", 0.3579, 0.6925, 0.8912], ["O", 0.0503, 0.9353, 0.856], ["Ga", 0.9614, 0.2338, 0.7219], ["Ga", 0.5985, 0.7802, 0.7694], ["Ga", 0.4826, 0.0971, 0.7937], ["Ga", 0.8751, 0.5071, 0.8317], ["O", 0.5593, 0.9095, 0.6792], ["O", 0.6577, 0.9712, 0.7786], ["Y", 0.6795, 0.1428, 0.6717], ["Ga", 0.4798, 0.3762, 0.9393], ["O", 0.3279, 0.6956, 0.6325], ["O", 0.0198, 0.5283, 0.8559], ["O", 0.9861, 0.8217, 0.7991], ["O", 0.8104, 0.8012, 0.6776], ["O", 0.3786, 0.1778, 0.8034], ["O", 0.0627, 0.1403, 0.7193], ["O", 0.5204, 0.3227, 0.7261], ["Y", 0.0583, 0.7412, 0.8752], ["O", 0.3625, 0.2955, 0.6823], ["O", 0.6472, 0.37, 0.9604], ["Ga", 0.2665, 0.469, 0.7563], ["O", 0.1236, 0.9774, 0.6832], ["Ga", 0.3136, 0.8192, 0.9443], ["O", 0.3399, 0.6794, 0.9622], ["O", 0.6743, 0.6026, 0.7331], ["O", 0.8511, 0.6463, 0.8488], ["O", 0.6058, 0.1731, 0.7644], ["Ga", 0.9809, 0.3242, 0.9469], ["Ga", 0.0735, 0.9837, 0.721], ["O", 0.6684, 0.7282, 0.8653], ["Y", 0.6263, 0.5175, 0.8668], ["Ga", 0.6557, 0.3535, 0.7521], ["O", 0.0269, 0.5183, 0.6318], ["Y", 0.8338, 0.8317, 0.8305], ["O", 0.6294, 0.4394, 0.7832], ["Ga", 0.5009, 0.8329, 0.6454], ["O", 0.9351, 0.0562, 0.8144], ["O", 0.656, 0.8462, 0.7321], ["Y", 0.1339, 0.1806, 0.6676], ["O", 0.4879, 0.9735, 0.959], ["O", 0.3174, 0.3448, 0.9184], ["O", 0.1544, 0.504, 0.7855], ["O", 0.9926, 0.8455, 0.9088], ["O", 0.8324, 0.2195, 0.8206], ["Ga", 0.5013, 0.6768, 0.9488], ["Ga", 0.992, 0.9886, 0.8875], ["O", 0.9164, 0.5205, 0.7949], ["O", 0.8462, 0.9908, 0.8675], ["O", 0.4537, 0.4443, 0.8358], ["O", 0.6462, 0.4857, 0.6762], ["O", 0.0009, 0.2618, 0.6822], ["Ga", 0.401, 0.8692, 0.8385], ["O", 0.7026, 0.0006, 0.9101], ["O", 0.8138, 0.6584, 0.6332], ["O", 0.8177, 0.2309, 0.8737], ["Ga", 0.9349, 0.4104, 0.8865], ["Y", 0.4277, 0.7259, 0.7097], ["O", 0.3419, 0.2096, 0.9604], ["Y", 0.173, 0.9782, 0.8167], ["O", 0.7622, 0.1469, 0.7153], ["Ga", 0.7577, 0.7721, 0.7148], ["O", 0.6335, 0.7957, 0.6308], ["Ga", 0.9261, 0.1634, 0.8479], ["O", 0.2235, 0.671, 0.6873], ["Ga", 0.5193, 0.4864, 0.7095], ["Ga", 0.8338, 0.1052, 0.7916], ["O", 0.3497, 0.1749, 0.6323], ["Ga", 0.6513, 0.6604, 0.6548], ["Ga", 0.4593, 0.3725, 0.8005], ["O", 0.5052, 0.4992, 0.6322], ["O", 0.3148, 0.3959, 0.7868], ["Ga", 0.2663, 0.7046, 0.7825], ["O", 0.0466, 0.3748, 0.9108], ["O", 0.9307, 0.8217, 0.734], ["O", 0.1123, 0.282, 0.8549], ["O", 0.1649, 0.7191, 0.7493], ["O", 0.8232, 0.1912, 0.6338], ["O", 0.2535, 0.761, 0.9084], ["O", 0.6227, 0.4683, 0.9133], ["Ga", 0.1836, 0.3424, 0.8922], ["O", 0.6954, 0.3714, 0.8448], ["O", 0.4976, 0.5226, 0.9633], ["Ga", 0.6661, 0.0001, 0.9457], ["O", 0.324, 0.9183, 0.7858], ["O", 0.8574, 0.6732, 0.96], ["O", 0.698, 0.7331, 0.7922], ["O", 0.8639, 0.3957, 0.6767], ["O", 0.2851, 0.5236, 0.8752], ["O", 0.5348, 0.0572, 0.8288], ["Ga", 0.8093, 0.5086, 0.6574], ["Ga", 0.3512, 0.0199, 0.6478], ["O", 0.4563, 0.1048, 0.6797], ["O", 0.4843, 0.8438, 0.8692], ["Y", 0.0214, 0.5703, 0.7107], ["O", 0.4542, 0.9296, 0.7303], ["O", 0.9888, 0.6769, 0.6712], ["O", 0.1691, 0.8339, 0.9613], ["O", 0.1302, 0.3215, 0.6334], ["O", 0.2376, 0.8648, 0.8457], ["O", 0.013, 0.9896, 0.6352], ["O", 0.1205, 0.2983, 0.9634], ["O", 0.0805, 0.4288, 0.7337], ["O", 0.3454, 0.7093, 0.8178], ["O", 0.2596, 0.0437, 0.7334], ["Y", 0.2676, 0.4762, 0.8282], ["Ga", 0.7845, 0.5047, 0.9364], ["O", 0.362, 0.492, 0.7239], ["Ga", 0.6934, 0.2066, 0.8448], ["O", 0.4986, 0.9989, 0.6312], ["Ga", 0.2947, 0.9064, 0.7457], ["Ga", 0.6371, 0.0355, 0.7421], ["O", 0.9122, 0.2326, 0.7635], ["O", 0.1943, 0.8544, 0.6345], ["Ga", 0.4986, 0.3487, 0.6516], ["O", 0.9003, 0.5347, 0.9063], ["O", 0.654, 0.839, 0.9637], ["O", 0.0428, 0.0071, 0.9618]]}, "structure_after_r2scan": {"lattice_angstrom": [[9.567, 5.524, 0.0], [-9.567, 5.524, 0.0], [0.0, 0.0, 47.226]], "sites_fractional": [["Ga", 0.0042, 0.5022, 0.5922], ["Ga", 0.17, 0.8371, 0.5935], ["Ga", 0.0013, 0.999, 0.5964], ["Ga", 0.1636, 0.333, 0.5949], ["Ga", 0.3328, 0.6675, 0.5934], ["Ga", 0.3344, 0.1703, 0.5929], ["Ga", 0.5006, 0.5017, 0.5938], ["Ga", 0.6676, 0.8302, 0.5926], ["Ga", 0.5015, 0.0023, 0.592], ["Ga", 0.6662, 0.3333, 0.5951], ["Ga", 0.8313, 0.6646, 0.5937], ["Ga", 0.8324, 0.1685, 0.5949], ["N", 0.1688, 0.6711, 0.5797], ["N", 0.334, 0.0027, 0.58], ["N", 0.1657, 0.1665, 0.581], ["N", 0.332, 0.5002, 0.581], ["N", 0.5013, 0.8343, 0.5799], ["N", 0.5015, 0.3351, 0.5801], ["N", 0.6674, 0.6653, 0.5793], ["N", 0.8351, 0.0013, 0.5818], ["N", 0.667, 0.1688, 0.5802], ["N", 0.8341, 0.499, 0.5809], ["N", 0.0005, 0.8323, 0.5811], ["N", 0.9986, 0.3331, 0.5798], ["Ga", 0.1671, 0.6676, 0.5388], ["Ga", 0.3333, 0.0004, 0.5388], ["Ga", 0.166, 0.1666, 0.5397], ["Ga", 0.3329, 0.4996, 0.5395], ["Ga", 0.5002, 0.8333, 0.5389], ["Ga", 0.5006, 0.3337, 0.5392], ["Ga", 0.6667, 0.6662, 0.5387], ["Ga", 0.8343, 0.0008, 0.5399], ["Ga", 0.6674, 0.1677, 0.5392], ["Ga", 0.833, 0.4996, 0.5394], ["Ga", 0.9999, 0.8335, 0.5396], ["Ga", 0.9998, 0.3328, 0.5391], ["N", 0.0, 0.5, 0.5256], ["N", 0.1667, 0.8333, 0.5256], ["N", 0.0, 0.0, 0.5256], ["N", 0.1667, 0.3333, 0.5256], ["N", 0.3333, 0.6667, 0.5256], ["N", 0.3333, 0.1667, 0.5256], ["N", 0.5, 0.5, 0.5256], ["N", 0.6667, 0.8333, 0.5256], ["N", 0.5, 0.0, 0.5256], ["N", 0.6667, 0.3333, 0.5256], ["N", 0.8333, 0.6667, 0.5256], ["N", 0.8333, 0.1667, 0.5256], ["Ga", 0.0, 0.5, 0.4841], ["Ga", 0.1667, 0.8333, 0.4841], ["Ga", 0.0, 0.0, 0.4841], ["Ga", 0.1667, 0.3333, 0.4841], ["Ga", 0.3333, 0.6667, 0.4841], ["Ga", 0.3333, 0.1667, 0.4841], ["Ga", 0.5, 0.5, 0.4841], ["Ga", 0.6667, 0.8333, 0.4841], ["Ga", 0.5, 0.0, 0.4841], ["Ga", 0.6667, 0.3333, 0.4841], ["Ga", 0.8333, 0.6667, 0.4841], ["Ga", 0.8333, 0.1667, 0.4841], ["N", 0.1667, 0.6667, 0.4706], ["N", 0.3333, 1.0, 0.4706], ["N", 0.1667, 0.1667, 0.4706], ["N", 0.3333, 0.5, 0.4706], ["N", 0.5, 0.8333, 0.4706], ["N", 0.5, 0.3333, 0.4706], ["N", 0.6667, 0.6667, 0.4706], ["N", 0.8333, 1.0, 0.4706], ["N", 0.6667, 0.1667, 0.4706], ["N", 0.8333, 0.5, 0.4706], ["N", 0.0, 0.8333, 0.4706], ["N", 1.0, 0.3333, 0.4706], ["Ga", 0.1667, 0.6667, 0.4291], ["Ga", 0.3333, 1.0, 0.4291], ["Ga", 0.1667, 0.1667, 0.4291], ["Ga", 0.3333, 0.5, 0.4291], ["Ga", 0.5, 0.8333, 0.4291], ["Ga", 0.5, 0.3333, 0.4291], ["Ga", 0.6667, 0.6667, 0.4291], ["Ga", 0.8333, 1.0, 0.4291], ["Ga", 0.6667, 0.1667, 0.4291], ["Ga", 0.8333, 0.5, 0.4291], ["Ga", 0.0, 0.8333, 0.4291], ["Ga", 1.0, 0.3333, 0.4291], ["N", 0.0, 0.5, 0.4156], ["N", 0.1667, 0.8333, 0.4156], ["N", 0.0, 0.0, 0.4156], ["N", 0.1667, 0.3333, 0.4156], ["N", 0.3333, 0.6667, 0.4156], ["N", 0.3333, 0.1667, 0.4156], ["N", 0.5, 0.5, 0.4156], ["N", 0.6667, 0.8333, 0.4156], ["N", 0.5, 0.0, 0.4156], ["N", 0.6667, 0.3333, 0.4156], ["N", 0.8333, 0.6667, 0.4156], ["N", 0.8333, 0.1667, 0.4156], ["Ga", 0.0, 0.5, 0.3741], ["Ga", 0.1667, 0.8333, 0.3741], ["Ga", 0.0, 0.0, 0.3741], ["Ga", 0.1667, 0.3333, 0.3741], ["Ga", 0.3333, 0.6667, 0.3741], ["Ga", 0.3333, 0.1667, 0.3741], ["Ga", 0.5, 0.5, 0.3741], ["Ga", 0.6667, 0.8333, 0.3741], ["Ga", 0.5, 0.0, 0.3741], ["Ga", 0.6667, 0.3333, 0.3741], ["Ga", 0.8333, 0.6667, 0.3741], ["Ga", 0.8333, 0.1667, 0.3741], ["N", 0.1667, 0.6667, 0.3606], ["N", 0.3333, 1.0, 0.3606], ["N", 0.1667, 0.1667, 0.3606], ["N", 0.3333, 0.5, 0.3606], ["N", 0.5, 0.8333, 0.3606], ["N", 0.5, 0.3333, 0.3606], ["N", 0.6667, 0.6667, 0.3606], ["N", 0.8333, 1.0, 0.3606], ["N", 0.6667, 0.1667, 0.3606], ["N", 0.8333, 0.5, 0.3606], ["N", 0.0, 0.8333, 0.3606], ["N", 1.0, 0.3333, 0.3606], ["H", 0.3333, 1.0, 0.339], ["H", 0.1667, 0.1667, 0.339], ["H", 0.3333, 0.5, 0.339], ["H", 0.5, 0.8333, 0.339], ["H", 0.6667, 0.6667, 0.339], ["H", 0.6667, 0.1667, 0.339], ["H", 0.8333, 0.5, 0.339], ["H", 0.0, 0.8333, 0.339], ["H", 1.0, 0.3333, 0.339], ["Ga", 0.9939, 0.4962, 0.9992], ["Ga", 0.1674, 0.8327, 0.0009], ["Ga", 0.0058, 0.0025, 0.9999], ["Ga", 0.1635, 0.3301, 0.0016], ["Ga", 0.3322, 0.6651, 0.0015], ["Ga", 0.3366, 0.1707, 0.9994], ["Ga", 0.5006, 0.4994, 0.0024], ["Ga", 0.669, 0.8345, 0.0027], ["Ga", 0.4985, 0.997, 0.9989], ["Ga", 0.6661, 0.336, 0.9987], ["Ga", 0.8338, 0.6641, 0.9994], ["Ga", 0.8327, 0.167, 0.0007], ["N", 0.1636, 0.6634, 0.0132], ["N", 0.3348, 0.0015, 0.0126], ["N", 0.1698, 0.1668, 0.0143], ["N", 0.3311, 0.4981, 0.0141], ["N", 0.4993, 0.8334, 0.0146], ["N", 0.5008, 0.3335, 0.0144], ["N", 0.6701, 0.6674, 0.0141], ["N", 0.8382, 0.0022, 0.0136], ["N", 0.6635, 0.1659, 0.0124], ["N", 0.8317, 0.4995, 0.0139], ["N", 1.0, 0.8321, 0.0133], ["N", 0.998, 0.3329, 0.0143], ["Ga", 0.1655, 0.6656, 0.0548], ["Ga", 0.3341, 0.0008, 0.0545], ["Ga", 0.1674, 0.1666, 0.0552], ["Ga", 0.3327, 0.4996, 0.0554], ["Ga", 0.4997, 0.8339, 0.0554], ["Ga", 0.5003, 0.3328, 0.0552], ["Ga", 0.6679, 0.6667, 0.0553], ["Ga", 0.8349, 0.001, 0.0551], ["Ga", 0.6657, 0.1668, 0.0543], ["Ga", 0.8329, 0.4998, 0.0548], ["Ga", 0.9996, 0.8329, 0.0548], ["Ga", 0.9996, 0.3337, 0.0552], ["N", 0.0, 0.5, 0.0685], ["N", 0.1667, 0.8333, 0.0685], ["N", 0.0, 0.0, 0.0685], ["N", 0.1667, 0.3333, 0.0685], ["N", 0.3333, 0.6667, 0.0685], ["N", 0.3333, 0.1667, 0.0685], ["N", 0.5, 0.5, 0.0685], ["N", 0.6667, 0.8333, 0.0685], ["N", 0.5, 0.0, 0.0685], ["N", 0.6667, 0.3333, 0.0685], ["N", 0.8333, 0.6667, 0.0685], ["N", 0.8333, 0.1667, 0.0685], ["Ga", 0.0, 0.5, 0.11], ["Ga", 0.1667, 0.8333, 0.11], ["Ga", 0.0, 0.0, 0.11], ["Ga", 0.1667, 0.3333, 0.11], ["Ga", 0.3333, 0.6667, 0.11], ["Ga", 0.3333, 0.1667, 0.11], ["Ga", 0.5, 0.5, 0.11], ["Ga", 0.6667, 0.8333, 0.11], ["Ga", 0.5, 0.0, 0.11], ["Ga", 0.6667, 0.3333, 0.11], ["Ga", 0.8333, 0.6667, 0.11], ["Ga", 0.8333, 0.1667, 0.11], ["N", 0.1667, 0.6667, 0.1235], ["N", 0.3333, 1.0, 0.1235], ["N", 0.1667, 0.1667, 0.1235], ["N", 0.3333, 0.5, 0.1235], ["N", 0.5, 0.8333, 0.1235], ["N", 0.5, 0.3333, 0.1235], ["N", 0.6667, 0.6667, 0.1235], ["N", 0.8333, 1.0, 0.1235], ["N", 0.6667, 0.1667, 0.1235], ["N", 0.8333, 0.5, 0.1235], ["N", 0.0, 0.8333, 0.1235], ["N", 1.0, 0.3333, 0.1235], ["Ga", 0.1667, 0.6667, 0.165], ["Ga", 0.3333, 1.0, 0.165], ["Ga", 0.1667, 0.1667, 0.165], ["Ga", 0.3333, 0.5, 0.165], ["Ga", 0.5, 0.8333, 0.165], ["Ga", 0.5, 0.3333, 0.165], ["Ga", 0.6667, 0.6667, 0.165], ["Ga", 0.8333, 1.0, 0.165], ["Ga", 0.6667, 0.1667, 0.165], ["Ga", 0.8333, 0.5, 0.165], ["Ga", 0.0, 0.8333, 0.165], ["Ga", 1.0, 0.3333, 0.165], ["N", 0.0, 0.5, 0.1785], ["N", 0.1667, 0.8333, 0.1785], ["N", 0.0, 0.0, 0.1785], ["N", 0.1667, 0.3333, 0.1785], ["N", 0.3333, 0.6667, 0.1785], ["N", 0.3333, 0.1667, 0.1785], ["N", 0.5, 0.5, 0.1785], ["N", 0.6667, 0.8333, 0.1785], ["N", 0.5, 0.0, 0.1785], ["N", 0.6667, 0.3333, 0.1785], ["N", 0.8333, 0.6667, 0.1785], ["N", 0.8333, 0.1667, 0.1785], ["Ga", 0.0, 0.5, 0.22], ["Ga", 0.1667, 0.8333, 0.22], ["Ga", 0.0, 0.0, 0.22], ["Ga", 0.1667, 0.3333, 0.22], ["Ga", 0.3333, 0.6667, 0.22], ["Ga", 0.3333, 0.1667, 0.22], ["Ga", 0.5, 0.5, 0.22], ["Ga", 0.6667, 0.8333, 0.22], ["Ga", 0.5, 0.0, 0.22], ["Ga", 0.6667, 0.3333, 0.22], ["Ga", 0.8333, 0.6667, 0.22], ["Ga", 0.8333, 0.1667, 0.22], ["N", 0.1667, 0.6667, 0.2335], ["N", 0.3333, 1.0, 0.2335], ["N", 0.1667, 0.1667, 0.2335], ["N", 0.3333, 0.5, 0.2335], ["N", 0.5, 0.8333, 0.2335], ["N", 0.5, 0.3333, 0.2335], ["N", 0.6667, 0.6667, 0.2335], ["N", 0.8333, 1.0, 0.2335], ["N", 0.6667, 0.1667, 0.2335], ["N", 0.8333, 0.5, 0.2335], ["N", 0.0, 0.8333, 0.2335], ["N", 1.0, 0.3333, 0.2335], ["H", 0.3333, 1.0, 0.2551], ["H", 0.1667, 0.1667, 0.2551], ["H", 0.3333, 0.5, 0.2551], ["H", 0.5, 0.8333, 0.2551], ["H", 0.6667, 0.6667, 0.2551], ["H", 0.6667, 0.1667, 0.2551], ["H", 0.8333, 0.5, 0.2551], ["H", 0.0, 0.8333, 0.2551], ["H", 1.0, 0.3333, 0.2551], ["O", 0.0917, 0.1412, 0.9082], ["Ga", 0.9841, 0.3428, 0.6502], ["O", 0.432, 0.6895, 0.7625], ["O", 0.5415, 0.6384, 0.6857], ["O", 0.8556, 0.4698, 0.7435], ["O", 0.5217, 0.7074, 0.9123], ["Ga", 0.9848, 0.8368, 0.6589], ["Ga", 0.1853, 0.1866, 0.9424], ["Ga", 0.9937, 0.4224, 0.7668], ["O", 0.9549, 0.4566, 0.9613], ["Ga", 0.4003, 0.1774, 0.7073], ["Ga", 0.671, 0.8578, 0.8849], ["Y", 0.8559, 0.6564, 0.7706], ["O", 0.6607, 0.3413, 0.6344], ["O", 0.8217, 0.1581, 0.9612], ["Ga", 0.1661, 0.6793, 0.6516], ["Ga", 0.0162, 0.834, 0.9461], ["Ga", 0.3739, 0.691, 0.8913], ["O", 0.0691, 0.9333, 0.8559], ["Ga", 0.9718, 0.2336, 0.7201], ["Ga", 0.626, 0.7859, 0.769], ["Ga", 0.504, 0.0934, 0.7939], ["Ga", 0.898, 0.5041, 0.83], ["O", 0.5619, 0.9055, 0.6793], ["O", 0.6785, 0.9738, 0.7787], ["Y", 0.6857, 0.1385, 0.6719], ["Ga", 0.4876, 0.3724, 0.9396], ["O", 0.3304, 0.6931, 0.6323], ["O", 0.0369, 0.5255, 0.8561], ["O", 0.0096, 0.8247, 0.7984], ["O", 0.8194, 0.8028, 0.6772], ["O", 0.4046, 0.1766, 0.8055], ["O", 0.0683, 0.132, 0.7167], ["O", 0.5338, 0.3258, 0.7269], ["Y", 0.0771, 0.7396, 0.8745], ["O", 0.3709, 0.2946, 0.6827], ["O", 0.6517, 0.3636, 0.9609], ["Ga", 0.3192, 0.4806, 0.7603], ["O", 0.1403, 0.9746, 0.6812], ["Ga", 0.3197, 0.8151, 0.9441], ["O", 0.3457, 0.6754, 0.962], ["O", 0.6848, 0.6083, 0.7339], ["O", 0.8748, 0.645, 0.8468], ["O", 0.6212, 0.1722, 0.7639], ["Ga", 0.9849, 0.32, 0.9464], ["Ga", 0.0894, 0.9812, 0.7192], ["O", 0.6968, 0.727, 0.8667], ["Y", 0.6586, 0.5171, 0.8684], ["Ga", 0.6698, 0.3536, 0.7527], ["O", 0.0339, 0.5163, 0.6312], ["Y", 0.8549, 0.8307, 0.8301], ["O", 0.6553, 0.4412, 0.7848], ["Ga", 0.5016, 0.8311, 0.6455], ["O", 0.9549, 0.0555, 0.8143], ["O", 0.6765, 0.8536, 0.7317], ["Y", 0.1423, 0.179, 0.6666], ["O", 0.4931, 0.9701, 0.9586], ["O", 0.3259, 0.3435, 0.9194], ["O", 0.1818, 0.4967, 0.7825], ["O", 0.007, 0.8412, 0.9084], ["O", 0.8536, 0.2206, 0.8199], ["Ga", 0.5079, 0.6724, 0.9488], ["Ga", 0.0073, 0.9851, 0.887], ["O", 0.9516, 0.5239, 0.7937], ["O", 0.8625, 0.9893, 0.8672], ["O", 0.4795, 0.443, 0.8396], ["O", 0.6531, 0.4877, 0.6763], ["O", 0.0056, 0.2544, 0.6806], ["Ga", 0.4187, 0.8641, 0.8382], ["O", 0.7146, 0.9963, 0.91], ["O", 0.8162, 0.6579, 0.6328], ["O", 0.8336, 0.2261, 0.8734], ["Ga", 0.9466, 0.4064, 0.886], ["Y", 0.4336, 0.7245, 0.7098], ["O", 0.3468, 0.2053, 0.9607], ["Y", 0.1951, 0.9776, 0.817], ["O", 0.7719, 0.1455, 0.7145], ["Ga", 0.7745, 0.7752, 0.7147], ["O", 0.6352, 0.7949, 0.6308], ["Ga", 0.9449, 0.1616, 0.8473], ["O", 0.2314, 0.6762, 0.687], ["Ga", 0.5336, 0.4895, 0.7099], ["Ga", 0.8564, 0.1065, 0.791], ["O", 0.351, 0.1733, 0.6326], ["Ga", 0.6566, 0.6617, 0.655], ["Ga", 0.4922, 0.3714, 0.8048], ["O", 0.5095, 0.4986, 0.6323], ["O", 0.3533, 0.4002, 0.7902], ["Ga", 0.2831, 0.6996, 0.7819], ["O", 0.0567, 0.3721, 0.911], ["O", 0.9498, 0.8146, 0.732], ["O", 0.1308, 0.2797, 0.8551], ["O", 0.1852, 0.7186, 0.7492], ["O", 0.8248, 0.191, 0.6332], ["O", 0.2672, 0.7594, 0.9079], ["O", 0.6322, 0.4626, 0.9143], ["Ga", 0.1954, 0.3399, 0.8926], ["O", 0.7173, 0.3695, 0.8435], ["O", 0.5041, 0.519, 0.9637], ["Ga", 0.6717, 0.9958, 0.9452], ["O", 0.3427, 0.9174, 0.7862], ["O", 0.8637, 0.6691, 0.9598], ["O", 0.7222, 0.7365, 0.792], ["O", 0.8682, 0.3932, 0.6759], ["O", 0.2956, 0.521, 0.876], ["O", 0.5571, 0.0501, 0.8285], ["Ga", 0.813, 0.506, 0.6572], ["Ga", 0.3481, 0.0176, 0.6493], ["O", 0.4656, 0.1071, 0.6797], ["O", 0.5026, 0.8351, 0.8684], ["Y", 0.0262, 0.5765, 0.7106], ["O", 0.469, 0.9285, 0.731], ["O", 0.9918, 0.6737, 0.67], ["O", 0.1746, 0.8289, 0.961], ["O", 0.1326, 0.3177, 0.6327], ["O", 0.2576, 0.8624, 0.8462], ["O", 0.0179, 0.9878, 0.6346], ["O", 0.1226, 0.2929, 0.9635], ["O", 0.0696, 0.4268, 0.7294], ["O", 0.3572, 0.7023, 0.8177], ["O", 0.2729, 0.0421, 0.7329], ["Y", 0.2937, 0.4753, 0.8298], ["Ga", 0.7936, 0.4964, 0.937], ["O", 0.3717, 0.4859, 0.7247], ["Ga", 0.7127, 0.2034, 0.8441], ["O", 0.4962, 0.9955, 0.6316], ["Ga", 0.3106, 0.9078, 0.7463], ["Ga", 0.6537, 0.0337, 0.7419], ["O", 0.9329, 0.2302, 0.7625], ["O", 0.1961, 0.8515, 0.6341], ["Ga", 0.5034, 0.3486, 0.6519], ["O", 0.8999, 0.524, 0.9051], ["O", 0.659, 0.8361, 0.9638], ["O", 0.0474, 0.0022, 0.9616]]}, "definitions": "The barrier for holes is the channel's valence edge less the insulator's, and that for electrons is the insulator's conduction edge less the channel's. By our own rule, the glass's valence edge passes over one filled level for every 20 anions, which in oxides usually puts it 0.2 to 0.7 eV under the highest, and with nitrogen can put it further. Its conduction edge passes over up to as many empty levels that are spread over fewer than ten atoms.", "run_times": ["r²SCAN and HSE06 on the channel's crystal (4 atoms): 11 s on 16 vCPUs (Intel Xeon).", "melt, quench and vibrations of the glass with PET-MAD, 6 runs (115 atoms): 2,628 to 3,649 s each on 4 vCPUs (AMD EPYC).", "r²SCAN relaxation of the glass in the DFT code, 6 runs (115 atoms): 201 to 495 s each on 16 vCPUs (AMD EPYC).", "levels of the glass in the DFT code, once with HSE06 and twice with dielectric-dependent PBE0, 6 runs (115 atoms): 337 to 720 s each on 16 vCPUs (AMD EPYC, Intel Xeon).", "melt and quench of the insulator on the channel with PET-MAD, 10 runs (302 atoms): 763 to 1,830 s each on 16 vCPUs (AMD EPYC, Intel Xeon).", "r²SCAN relaxation of the stack in the DFT code, 10 runs (392 atoms): 367 to 997 s each on 16 vCPUs (Intel Xeon)."]}